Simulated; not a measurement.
{"formula": "Cu2MgMn4(PO4)6", "space_group": "P1", "property": "Bader charges", "method": {"name": "r²SCAN+U (U = 3 eV on Cu and 1.7 eV on Mn), with Bader's analysis of the density", "program": "our DFT code", "known_error": "In our tests on over 100 crystals, our DFT code's and VASP's mean charges of an element differed by 0.01 e in the median, and by about 0.3 e at most, in perchlorates, where our DFT code's match a calculation with all the electrons."}, "notes": ["Sites are numbered by element in the order of the structure's list, and are given only where an element's atoms differ by 0.05 e or more.", "A Bader charge is not an oxidation state: in a salt it's usually smaller, and in an alloy it also counts how the atoms share the space.", "Our own script averages the atoms' charges, and gives any maximum of the density on a bond between two like atoms of a non-metal or metalloid to those atoms.", "The remaining notes are on the crystal's structure and ground state.", "In our tests on ten oxides and oxychlorides of divalent Cu, the gap in r²SCAN with a U missed measured ones by 0.4 eV on average, and was from 1.0 too narrow to 0.4 too wide.", "r²SCAN+U can choose the wrong magnetic order, or give one to a crystal that really has none.", "Where Cu is beyond divalent, the gap and the moments can be false: r²SCAN with a U gave both to LaCuO₃, whose films are paramagnetic metals (Wang et al., arXiv:2504.07369, 2025)."], "caution": "The crystal's structure or ground state is in some doubt; see the notes after the results.", "structure": {"cell": {"a": 8.134, "b": 8.134, "c": 8.655, "alpha": 112.52, "beta": 97.78, "gamma": 116.48}, "sites": [["Cu", "1a", 0.0019, -0.005, 0.003], ["Cu", "1a", 0.4931, 0.9987, 0.5129], ["Mg", "1a", 0.6052, 0.8874, 0.1128], ["Mn", "1a", 0.1076, 0.6652, 0.8316], ["Mn", "1a", 0.3563, 0.2886, 0.6768], ["Mn", "1a", 0.6307, 0.6941, 0.3444], ["Mn", "1a", 0.8833, 0.3341, 0.197], ["P", "1a", 0.0692, 0.7875, 0.5414], ["P", "1a", 0.2219, 0.4409, 0.0273], ["P", "1a", 0.4533, 0.1973, 0.2532], ["P", "1a", 0.5297, 0.7657, 0.7527], ["P", "1a", 0.7559, 0.5481, 0.9841], ["P", "1a", 0.9214, 0.2021, 0.4796], ["O", "1a", 0.0742, 0.8167, 0.729], ["O", "1a", 0.0801, 0.2959, 0.0882], ["O", "1a", 0.0762, 0.5984, 0.4255], ["O", "1a", 0.096, 0.2019, 0.5607], ["O", "1a", 0.1082, 0.5073, -0.0618], ["O", "1a", 0.2512, 0.0335, 0.1011], ["O", "1a", 0.2635, 0.9852, 0.5732], ["O", "1a", 0.2939, 0.3225, 0.9083], ["O", "1a", 0.384, 0.7679, 0.8529], ["O", "1a", 0.3964, 0.6556, 0.198], ["O", "1a", 0.4605, 0.1659, 0.417], ["O", "1a", 0.4906, 0.5436, 0.6669], ["O", "1a", 0.5051, 0.4209, 0.3057], ["O", "1a", 0.5268, 0.8318, 0.6104], ["O", "1a", 0.5965, 0.3434, 0.8081], ["O", "1a", 0.6055, 0.159, 0.179], ["O", "1a", 0.6844, 0.6808, 0.0948], ["O", "1a", 0.7296, 0.9265, 0.9185], ["O", "1a", 0.7149, 0.9934, 0.4254], ["O", "1a", 0.8456, 0.4853, 0.0985], ["O", "1a", 0.8897, 0.784, 0.4583], ["O", "1a", 0.9102, 0.6947, 0.9327], ["O", "1a", 0.9139, 0.1664, 0.2863], ["O", "1a", 0.9094, 0.3853, 0.5932]], "relaxed_in": "r²SCAN+U (U = 3 eV on Cu and 1.7 eV on Mn)", "starting_structure": "a calculated one from the Materials Project"}, "values": {"mean_charges_e": {"Cu": 1.34, "Mg": 1.78, "Mn": 1.95, "P": 3.89, "O": -1.48}, "charges_of_unlike_sites_e": {"O1": -1.43, "O2": -1.45, "O3": -1.49, "O4": -1.49, "O5": -1.46, "O6": -1.48, "O7": -1.43, "O8": -1.52, "O9": -1.54, "O10": -1.48, "O11": -1.49, "O12": -1.47, "O13": -1.47, "O14": -1.5, "O15": -1.43, "O16": -1.54, "O17": -1.58, "O18": -1.53, "O19": -1.46, "O20": -1.47, "O21": -1.47, "O22": -1.43, "O23": -1.46, "O24": -1.51}, "mean_basin_volumes_Å3": {"Cu": 10.9, "Mg": 5.0, "Mn": 8.4, "P": 2.8, "O": 14.8}}, "ground_state": {"method": "r²SCAN+U", "program": "our DFT code", "energy_above_hull_meV_per_atom": 61, "magnetic_order": "ferrimagnetic"}, "notes_on_the_results": {"notes": ["The remaining notes are on the crystal's structure and ground state.", "The crystal's relaxation moved far from the starting structure."]}, "run_times": {"this_property": ["Our DFT code, r²SCAN+U single point with Bader charges (37 atoms, 144 k-points, spin-polarised): 4.7 min on 16 vCPUs (AMD EPYC)."]}}